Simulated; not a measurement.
{"film": "amorphous In–Ga–Zn oxide (In:Ga:Zn = 1:4:1)", "defect": "an oxygen vacancy", "method": "Plane-wave PAW DFT in VASP 6.6.1, with the potentials In_d, Ga_d_GW, Zn, O and H, at 450 eV, in a periodic amorphous cell of about 72 metal atoms, made self-consistent at the one k-point (¼, ¼, ¼). Each run begins with a rough one in PBEsol, which in a charged cell gives a BRMIX warning, as it starts from neutral atoms. Every run is a single point at a structure that r²SCAN relaxed in our DFT code, in a cell that a learned potential had quenched. A defect's structure is a minimum from a search about one site. It needn't be the lowest there, nor its charge the stable one. The cell has one defect for about 100 O, and a uniform background cancels any charge. Its O are matched to the perfect film's by the least movement, which also names any vacant site, and a distance from the defect is from the nearest of that site and its H. The O K edge is the absorption of X-rays by one O's 1s electron, in the dipole approximation, as the mean of three polarisations. The cell is made self-consistent, without spin, with a whole 1s electron or half of one taken from that O and from the cell, in the meta-GGA r²SCAN or LAK. With that density held, the empty levels are found at four special k-points. A line's energy is its level, plus the cost in total energy of the whole hole in the same functional, plus one constant for each method, which puts crystalline ZnO's highest peak at 537.6 eV, the median of seven published spectra, which span 1.1 eV. Lines are Gaussians, 1 eV wide at half height, and there are no vibrations or excitations of a second electron. Everything is for 528 to 548 eV. The edge is where the cross-section first reaches 0.25 Mb, the mean energy is weighted by it, and a peak is a maximum that stands out by 3% of the highest. An initial-state shift is the depth of r²SCAN's 1s level with no hole, less the mean in the perfect cell. For that, the levels of the half of the atoms that lie furthest from the defect are aligned with the perfect cell's. The O is the hydroxyl's, or at a vacancy the one within 4 Å whose level the vacancy changes most, up or down. It's compared with the O at the same site of the perfect film. A film's spectrum would be the mean over all its O. In, Ga and Zn count as bonded to O within 2.65, 2.35 and 2.5 Å, and to H within 2.45, 2.2 and 2.25, and H to O within 1.3.", "film's_making": "The film is modelled by 8 cubic, periodic and stoichiometric cells of 174 atoms, with no surface and no hydrogen of their own. A learned potential cooled each from a melt, at 10 K/ps from 1,900 to 700 K, at no pressure. r²SCAN relaxed the cells to zero pressure, though a cube keeps a shear stress of about 1 GPa, and aged them: it put a vacancy (neutral, and +2) or a proton at each O, or a hydride beside each metal atom, relaxed, undid that and relaxed again, and kept any form that was over 0.04 eV lower with no O–O or metal–metal bond. A wider search can still find lower ones. A sputtered or ALD film isn't made so, and its structure may differ.", "known_errors": "At three sites in r²SCAN with a whole hole, a 3×3×3 mesh in place of the four k-points changed the cross-section by 1% on average, and moved the edge and peaks by at most 0.1 eV, though a faint peak can come or go. No larger cell was tried, and no second code has repeated a spectrum.", "lab_check": "Six measured peaks of crystalline β-Ga₂O₃, In₂O₃ and Mg(OH)₂ were compared with our nearest ones. On the scale that we had fixed beforehand, from the highest peaks of ZnO and MgO, r²SCAN's with a whole hole were 1.0 eV off on average, or 30% of the peaks' spacing, which misses our bar of 15%. That matched different peaks of MgO, so after seeing the spectra we set the scale here on ZnO alone. On it the miss is 0.5 eV (15%) with a whole hole in either functional, which is no fresh test. Half a hole does as well on the oxides, but gives no separate first peak in the hydroxide. The heights weren't checked, and we found no measured spectrum of a film like these or of a defect.", "series": "O K edges: oxygen vacancies in amorphous In–Ga–Zn oxide (In:Ga:Zn = 1:4:1)", "cell": {"name": "cell 7, site 89", "atoms_with_no_defect": "In12 Ga48 Zn12 O102", "side_Å": 12.89, "film's_density_g/cm³": 5.53}, "charge": "0", "metals_about_the_vacant_site_in_the_perfect_film": "Ga2", "atoms_within_4_Å_of_the_defect_or_described_below,_by_their_numbers_in_this_cell,_xyz_in_Å": "the vacant site: 0.00 0.00 0.00; Ga 25: -0.15 -1.33 1.01; Ga 30: -0.97 1.06 0.97; O 131: 1.79 -1.07 1.69; Zn 61: 0.52 -1.88 -1.91; O 105: 0.58 1.88 2.04; O 86: 0.44 -2.83 -0.20; O 96: -2.84 0.43 0.31; O 149: -1.95 -2.15 0.54; Ga 57: 1.38 1.33 -2.24; O 135: 0.62 -0.22 -2.90; Zn 70: -2.70 -1.00 -1.14; O 110: -1.46 2.75 0.17; Ga 54: 3.09 -0.27 0.57; O 117: 2.94 -0.12 -1.22; O 146: -2.36 0.57 -2.40; O 75: -0.68 -1.86 2.81; O 103: -1.83 1.01 2.73; O 142: 2.02 2.58 -1.10; O 91: -1.48 -2.35 -2.10; In 2: 1.81 3.05 0.84; O 80: 3.19 1.38 1.50; O 112: -0.14 2.34 -2.99; Ga 31: -1.39 -3.54 -0.62; Ga 33: -1.08 0.88 -3.67; In 7: -3.20 2.10 -0.92; Ga 51: -1.12 -0.36 3.78; In 3: 2.11 0.85 3.24", "O": "atom 86", "is": "the most changed O within 4 Å", "neighbours_(and_how_many_O_each_metal_has)": "Ga at 1.92 Å (4 O), Zn at 1.95 Å (4 O), Ga at 2.00 Å (5 O), Ga at 2.01 Å (4 O)", "from_the_defect_Å": 2.87, "in_the_perfect_film": "Ga at 1.93 Å (5 O), Zn at 1.98 Å (4 O), Ga at 1.98 Å (5 O), Ga at 2.05 Å (5 O)", "moved_from_there_Å": 0.16, "initial-state_shift_in_r²SCAN_eV": 0.72, "of_which_the_change_from_the_perfect_film_eV": 0.4, "absorption_in_the_perfect_film": {"cross-section_in_Mb_at_every_0.5_eV_from_528_eV": {"r²SCAN, whole hole": "0.00 0.00 0.00 0.00 0.00 0.00 0.00 0.01 0.04 0.11 0.27 0.61 1.07 1.33 1.30 1.04 0.86 0.73 0.64 0.62 0.61 0.58 0.63 0.82 0.98 0.91 0.76 0.68 0.61 0.57 0.50 0.44 0.42 0.39 0.38 0.36 0.31 0.30 0.30 0.28 0.27", "r²SCAN, half a hole": "0.00 0.00 0.00 0.00 0.00 0.00 0.01 0.02 0.06 0.12 0.23 0.45 0.83 1.23 1.33 1.19 1.08 0.86 0.70 0.66 0.67 0.69 0.76 0.89 1.05 1.07 1.00 0.96 0.92 0.80 0.69 0.62 0.54 0.49 0.47 0.42 0.39 0.39 0.36 0.33 0.32", "LAK, whole hole": "0.00 0.00 0.00 0.00 0.00 0.00 0.00 0.01 0.05 0.13 0.33 0.71 1.11 1.23 1.16 0.94 0.79 0.70 0.63 0.63 0.60 0.55 0.59 0.76 0.91 0.87 0.75 0.67 0.59 0.55 0.48 0.44 0.42 0.39 0.39 0.37 0.32 0.30 0.30 0.27 0.26"}, "peaks_in_eV_(and_Mb)": {"r²SCAN, whole hole": "534.7 (1.35), 540.1 (0.98)", "r²SCAN, half a hole": "534.8 (1.35), 540.3 (1.09)", "LAK, whole hole": "534.5 (1.23), 540.1 (0.92)"}, "edge_eV": {"r²SCAN, whole hole": 532.96, "r²SCAN, half a hole": 533.06, "LAK, whole hole": 532.85}, "mean_energy_eV": {"r²SCAN, whole hole": 538.97, "r²SCAN, half a hole": 539.41, "LAK, whole hole": 538.97}}, "absorption_with_the_defect": {"cross-section_in_Mb_at_every_0.5_eV_from_528_eV": {"r²SCAN, whole hole": "0.00 0.00 0.00 0.00 0.00 0.00 0.00 0.00 0.03 0.14 0.36 0.66 0.93 1.07 1.19 1.14 0.91 0.70 0.62 0.62 0.65 0.70 0.80 0.86 0.82 0.75 0.67 0.61 0.53 0.51 0.52 0.51 0.50 0.46 0.40 0.36 0.34 0.33 0.32 0.31 0.31", "r²SCAN, half a hole": "0.00 0.00 0.00 0.00 0.00 0.00 0.00 0.02 0.06 0.17 0.37 0.59 0.78 1.04 1.24 1.18 0.99 0.80 0.70 0.71 0.74 0.77 0.87 1.02 1.06 0.92 0.83 0.76 0.72 0.73 0.72 0.71 0.64 0.53 0.46 0.43 0.42 0.41 0.39 0.38 0.37", "LAK, whole hole": "0.00 0.00 0.00 0.00 0.00 0.00 0.00 0.01 0.05 0.18 0.39 0.70 0.95 1.09 1.15 1.01 0.79 0.65 0.60 0.61 0.64 0.67 0.77 0.80 0.77 0.72 0.65 0.59 0.52 0.50 0.50 0.49 0.49 0.47 0.41 0.37 0.34 0.33 0.32 0.30 0.29"}, "peaks_in_eV_(and_Mb)": {"r²SCAN, whole hole": "535.1 (1.20), 539.4 (0.86)", "r²SCAN, half a hole": "535.1 (1.25), 539.8 (1.07)", "LAK, whole hole": "534.9 (1.15), 539.4 (0.80)"}, "edge_eV": {"r²SCAN, whole hole": 532.78, "r²SCAN, half a hole": 532.72, "LAK, whole hole": 532.69}, "mean_energy_eV": {"r²SCAN, whole hole": 539.08, "r²SCAN, half a hole": 539.44, "LAK, whole hole": 539.06}}, "change_from_the_perfect_film_eV": {"edge": {"r²SCAN, whole hole": -0.18, "r²SCAN, half a hole": -0.34, "LAK, whole hole": -0.16}, "mean energy": {"r²SCAN, whole hole": 0.1, "r²SCAN, half a hole": 0.03, "LAK, whole hole": 0.09}}, "run_times": ["r²SCAN ground state, with core levels and field gradients, in VASP, 2 runs (173 to 174 atoms): 756 to 881 s each on 16 vCPUs (AMD EPYC).", "r²SCAN single point with a core hole, and its absorption at that density, in VASP, 2 runs (173 to 174 atoms): 1,816 to 2,741 s each on 16 vCPUs (AMD EPYC, Intel Xeon).", "r²SCAN single point with half a core hole, and its absorption at that density, in VASP, 2 runs (173 to 174 atoms): 2,315 to 2,542 s each on 16 vCPUs (AMD EPYC, Intel Xeon).", "LAK single point with a core hole, and its absorption at that density, in VASP, 2 runs (173 to 174 atoms): 2,425 to 2,536 s each on 16 vCPUs (AMD EPYC).", "LAK ground state, with core levels and field gradients, in VASP, 2 runs (173 to 174 atoms): 673 to 813 s each on 16 vCPUs (AMD EPYC, Intel Xeon)."]}